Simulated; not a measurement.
{"reaction": "[GeCl₃(OH)₂]⁻ + 2 H⁺ + 2 e⁻ ⇌ [GeCl₃]⁻ + 2 H₂O", "what": "Reduction of Ge(IV) with 3 × chloride, at a net charge of −1, to Ge(II), with a proton for each electron", "ligand": {"name": "chloride", "as_a_neutral_molecule": "HCl", "SMILES_without_its_movable_protons,_and_with_its_donors_numbered": "[Cl-:1]"}, "about": "An equilibrium in water at 25 °C and infinite dilution, of the sort that decides what wet etches, cleans and polishes dissolve and keep in solution. A complex here has one central atom, and is given in its lowest form found, with whatever number of bound waters that has. Ions and ligands are crossed to fill series, so many of these species would really precipitate, polymerise or react further, or form too slowly to be seen, and none of that is considered.", "series": ["Reduction of M(IV) with 3 × chloride, at a net charge of −1, to M(II), with a proton for each electron", "Reduction of Ge(IV) with 3 × L, at a net charge of −1, to Ge(II), with a proton for each electron", "Reduction of Ge(IV) with n × chloride, at a net charge of −1, to Ge(II), with a proton for each electron", "Reduction of Ge(IV) with 3 × chloride, at a net charge of q, to Ge(II), with a proton for each electron"], "method": {"solvent": "There are two models of the water, both inside a continuum. The fuller one gives each solute 12 explicit outer waters, beyond any that are bound to its centre. The other has no outer waters. The continuum has no hydrogen bonds, and hydrates small or highly charged ions too weakly, so without outer waters a reaction that neutralises charge is often too favourable by many powers of ten.", "structures": "The learned potential OrbMol-v2, with a cheap continuum and corrections from DFT, searched the number of bound waters, the donors, the protons' places, the shape and the conformation. The lowest forms were then relaxed in B3LYP-D4 by PySCF, in C-PCM water with SMD's radii, with def2-SVP on H to F, def2-TZVP on heavier atoms (less the main groups' f functions), and diffuse functions on N, chalcogens and halogens. They were ranked by their free energy in ωB97M-V, the main method, less 8 kJ/mol for each bound water, which is our estimate of its gain from outer waters. The lowest was given outer waters, as were any close second and any likely form with one or two more bound waters, which may last only among outer ones. The lowest of those was then taken, by that method and the potential's vibrations, or by DFT's own where those were in doubt. It's used in every method. The model with no outer waters uses the form from which that cluster was begun, which needn't be its own lowest. Except under its clusters, a species is described below as it is with no outer waters.", "outer_waters": "The learned potential searched about 250 arrangements of the outer waters on that form, and B3LYP-D4 relaxed the whole of the likeliest cluster in which the solute keeps its protons and ligands. Its vibrations are from one-sided differences of DFT's forces, less the potential's estimate of their anharmonic error. A solute X has the chemical potential of X(H₂O)₁₂, less that of (H₂O)₁₂ at a twelfth of the liquid's concentration. One minimum so stands for the liquid's many arrangements. Bound waters may come off as it relaxes, which leaves more than 12 outer ones, and those further ones are subtracted at water's own chemical potential. The solute's conformation isn't searched again among the waters, so it may keep an inner hydrogen bond that they would really open. A free ligand, or an ion with only water's ligands, usually has the mean of two or three independent searches. Any CCSD(T) value with outer waters is ωB97M-V's, plus what CCSD(T) changes in the reaction without them, in which each proton is for this counted as H₃O⁺ less H₂O. There is none if a species has another form among the waters.", "free_energies": "All methods share the terms for nuclear motion: a rigid rotor with B3LYP-D4's unscaled harmonic vibrations, from differences of its forces, with Grimme's free-rotor entropy for modes under about 100 cm⁻¹. Small imaginary wavenumbers, which waters' nearly free turns often give, count as real. The terms include the spin's multiplicity and the symmetry number, which for a complex and its clusters is that of its donors on the nearest ideal polyhedron, halved if it's chiral and its ligand isn't. A linear complex has the whole molecule's, if that is larger. Other forms, conformers and orbital degeneracy aren't counted. Solutes are at 1 mol/L, and water is the pure liquid.", "energies": "Final energies are single points by PySCF, in the def2-TZVPD basis with density fitting, in SMD's continuum of water at 25 °C, with SMD18's radii for Br and I and at least 2 Å for each metal. Elements past Kr have def2's scalar-relativistic core potentials, and there is no other relativity, no spin–orbit coupling and no counterpoise correction. The second continuum is C-PCM, with 1.2 times the van der Waals radii (1.32 Å for H, and at least 2.4 Å for metals) and no surface tensions. The values in a vacuum are on the same structures. There most ions with two or more negative charges don't bind their last electrons, which only the basis holds in. CCSD(T) is a composite estimate of its basis limit in a vacuum, with ωB97M-V's solvation energy added: Hartree–Fock in quadruple zeta, MP2's correlation extrapolated from triple and quadruple zeta (both by PySCF), and Psi4's DLPNO-CCSD(T) less its local MP2 in triple zeta, with its normal cut-offs, but for a tight one on pairs and looser ones on triples. The bases are jun-cc-pV(n+d)Z for H, B to F and Al to Cl, cc-pwCVnZ for the d block, and aug-cc-pwCVnZ less its highest diffuse shell for the heavier p block, with core potentials from Cu on. The d block's outer cores and the heavier p block's d shells are correlated, and other cores are frozen. On 14 small reactions of ours, the local approximation was 0.014 eV (0.6% of their mean size) from canonical CCSD(T) on average, and at most 0.04 eV (3%), and bound every complex a little too weakly.", "water": "With outer waters, a water molecule's chemical potential is the step from (H₂O)₁₂ to (H₂O)₁₃, by the means of about 16 searches of each. Without them, it's that of one molecule in the continuum, at 55.34 mol/L.", "electrons": "The electron is at the standard hydrogen electrode, with H₂ gas at 1 bar calculated in the same method.", "properties": "Charges, spins and Wiberg's bond orders are of ωB97M-V's orbitals in SMD, in intrinsic atomic orbitals that are built on the free atoms' Hartree–Fock orbitals. The frontier levels are that calculation's too, where the lowest empty one is often a diffuse state, and the dipole is about the centre of mass.", "tests": "Of 464 species that were searched again with twice the starts, 13 came out over 14 kJ/mol lower with outer waters, which is 2.5 powers of ten in a constant, and 13 as much higher. The largest fall was 25 kJ/mol. Of 925 searches of outer waters on ions that had several, 1 ended over 25 kJ/mol above their middle one, or the lower of two. Such a stray is left out, but wouldn't be noticed in a complex with a ligand, which nearly always has only one. In 189 reactions with no outer waters, ωB97M-V/def2-QZVPPD was 2.9 kJ/mol from the main method on average (4.2% of their free energies' mean size). In 189 reactions with no outer waters, ωB97M-V by Psi4 was 0.9 kJ/mol from the main method on average (1.3% of their free energies' mean size).", "runs": "The runs below include those on rival forms, whose warnings needn't apply to the forms that are used."}, "results": [{"model": "with 12 outer waters", "equation": "[GeCl₃(OH)₂]⁻ + 2 H⁺ + 2 e⁻ ⇌ [GeCl₃]⁻ + 2 H₂O", "known_error": "Against 76 potentials that were measured, or follow from measured constants, ωB97M-V's values with 12 outer waters were 0.20 V off on average (34% of their mean size), with a mean error of +0.12. The other methods' average misses were: PBE0-D3(BJ) 0.19, r²SCAN-D4 0.31, CCSD(T) 0.08 (on 12). Between like-charged cases that differ only in the ion or the ligand, the 104 changes were off by 35% of their measured mean size, and 96% of the 83 of 0.2 V or more had the right sign. Within one oxidation state, the 46 changes were off by 14% of their measured mean size, and 100% of the 35 of 0.2 V or more had the right sign. The check of ωB97M-V, whose marks were 0.3 V, 50% and 85%, was passed. For the 6 with this case's charges, the mean error was +0.17, with a standard deviation of 0.39. For the 6 with this ligand, the mean error was +0.02, with a standard deviation of 0.19. Too few have this ion to give an error for those.", "scatter": "Independent searches of one solute's outer waters scatter by about 6 kJ/mol, which here is a standard deviation of about 0.04 in the value.", "standard potential against the hydrogen electrode, in V": {"ωB97M-V": -0.01, "PBE0-D3(BJ)": 0.06, "r²SCAN-D4": -0.08, "CCSD(T)": 0.09}, "agreement": "The 4 methods differ in sign, and span 0.17. They share the structures and the model of the water, whose errors aren't in that spread."}, {"model": "with no outer waters", "equation": "[GeCl₃(OH)₂]⁻ + 2 H⁺ + 2 e⁻ ⇌ [GeCl₃]⁻ + 2 H₂O", "known_error": "Against 76 potentials that were measured, or follow from measured constants, ωB97M-V's values with no outer waters were 0.47 V off on average (83% of their mean size), with a mean error of +0.43. The other methods' average misses were: PBE0-D3(BJ) 0.36, r²SCAN-D4 0.27, LC-ωPBE-D3(BJ) 0.44, CCSD(T) 0.29 (on 12). Between like-charged cases that differ only in the ion or the ligand, the 104 changes were off by 29% of their measured mean size, and 99% of the 83 of 0.2 V or more had the right sign. Within one oxidation state, the 46 changes were off by 18% of their measured mean size, and 100% of the 35 of 0.2 V or more had the right sign. The check of ωB97M-V, whose marks were 0.3 V, 50% and 85%, was missed. For the 6 with this case's charges, the mean error was +0.29, with a standard deviation of 0.45. For the 6 with this ligand, the mean error was +0.51, with a standard deviation of 0.38. Too few have this ion to give an error for those.", "standard potential against the hydrogen electrode, in V": {"ωB97M-V": 0.13, "PBE0-D3(BJ)": 0.15, "r²SCAN-D4": 0.03, "LC-ωPBE-D3(BJ)": 0.01, "CCSD(T)": 0.23}, "agreement": "The 5 methods agree in sign, and span 0.22, or 169% of ωB97M-V's value. They share the structures and the model of the water, whose errors aren't in that spread.", "in_another_continuum": {"ωB97M-V in C-PCM": 0.13}}], "change_per_unit_of_pH_V": -0.059, "free_energy's_parts_kJ_per_mol, with H₂ as the reductant": {"ωB97M-V energy in a vacuum": 31.0, "ωB97M-V SMD solvation": -46.8, "B3LYP-D4 nuclear motion, with spin and symmetry": -9.4, "total with no outer waters": -25.1, "ωB97M-V change to the model with outer waters": 26.9, "total with 12 outer waters": 1.8}, "species": [{"species": "[GeCl₃(OH)₂]⁻", "spin": "singlet", "coordination_number": 5, "shape": "trigonal bipyramidal", "opposite_each_other": ["Cl and Cl"], "bonds_to_the_centre": [{"donor": "Cl", "B3LYP-D4_lengths_Å": [2.209, 2.285, 2.445], "ωB97M-V_bond_orders": [0.78, 0.67, 0.51]}, {"donor": "OH", "B3LYP-D4_lengths_Å": [1.8, 1.8], "ωB97M-V_bond_orders": [0.74, 0.74]}], "ωB97M-V_charges_e": {"Ge": 1.34, "Cl, on average": -0.47, "OH, on average": -0.46}, "most_positive_proton": {"on": "O", "ωB97M-V_charge_e": 0.401, "B3LYP-D4_bond_length_Å": 0.973}, "ωB97M-V_levels_eV": {"highest filled": -10.125, "lowest empty": 0.337}, "ωB97M-V_dipole_D": 1.99, "ωB97M-V_SMD_solvation_energy_kJ_per_mol": -205.6, "CCSD_T1_diagnostic": 0.0119, "B3LYP-D4_zero_point_energy_kJ_per_mol": 81.4, "symmetry_number": 2, "searched": {"relaxations by the learned potential": 352, "constitutions ranked by DFT": 7, "forms that DFT began to relax": 11}, "other_forms": [{"form": "[GeCl₃(OH)₂(H₂O)]⁻", "spin": "singlet", "shape": "octahedral", "donors": {"Cl": 3, "OH": 2, "H₂O": 1}, "free_energy_above_it_with_no_outer_waters_kJ_per_mol": {"ωB97M-V": 27.3, "PBE0-D3(BJ)": 32.4, "r²SCAN-D4": 26.0, "LC-ωPBE-D3(BJ)": 33.6}}], "B3LYP-D4_harmonic_wavenumbers_cm⁻¹": "99 101 152 178 189 208 264 266 318 359 370 391 623 671 957 987 3740 3742", "B3LYP-D4_atoms_Å": "Ge 0.000 0.000 0.000; Cl 1.865 -0.619 1.009; Cl 0.945 2.216 -0.416; Cl -1.029 -2.017 0.308; O -1.255 0.808 1.006; O -0.085 -0.215 -1.785; H -1.060 1.761 1.039; H 0.301 0.571 -2.210", "its_clusters_with_outer_waters": [{"hydrogen_bonds_given_to_the_outer_waters": 2, "hydrogen_bonds_taken_from_them": 5, "ωB97M-V_charge_on_them_e": -0.14, "B3LYP-D4_bonds_to_the_centre_Å": {"Cl": [2.211, 2.355, 2.356], "OH": [1.795, 1.801]}, "ωB97M-V_chemical_potential_less_that_with_no_outer_waters_kJ_per_mol": 17.4}], "the_first_cluster's_B3LYP-D4_atoms_Å": "Ge 0.000 0.000 0.000; Cl 1.576 -0.951 1.225; Cl 1.224 2.013 -0.025; Cl -1.273 -1.978 0.104; O -1.401 0.820 0.779; O 0.066 -0.163 -1.787; H -1.307 1.808 0.865; H 0.387 0.657 -2.260; O -3.761 0.682 -0.634; H -2.972 0.622 -0.044; H -4.484 0.245 -0.161; O -2.334 0.337 3.315; H -1.994 0.382 2.390; H -3.120 -0.228 3.267; O -2.480 -0.146 -2.951; H -1.582 -0.251 -2.561; H -3.050 0.039 -2.169; O -1.636 -6.532 -2.132; H -2.572 -6.584 -1.891; H -1.468 -5.570 -2.276; O 0.670 1.992 -3.295; H 1.110 2.624 -2.706; H -0.267 2.317 -3.364; O -1.070 -3.864 -2.559; H -1.743 -3.442 -3.153; H -1.138 -3.358 -1.726; O -2.806 3.040 3.564; H -3.759 3.215 3.546; H -2.725 2.053 3.542; O -1.987 2.582 -3.480; H -2.358 2.969 -2.652; H -2.232 1.632 -3.416; O -1.606 3.488 1.166; H -2.042 3.443 2.057; H -0.778 3.976 1.289; O -3.229 3.404 -1.116; H -3.585 2.503 -0.957; H -2.633 3.549 -0.350; O -2.876 -2.562 -4.144; H -2.817 -1.668 -3.719; H -3.786 -2.858 -3.990; O 1.281 -2.349 -3.068; H 0.929 -1.557 -2.608; H 0.537 -2.984 -2.998"}, {"species": "[GeCl₃]⁻", "spin": "singlet", "coordination_number": 3, "shape": "trigonal pyramidal", "bonds_to_the_centre": [{"donor": "Cl", "B3LYP-D4_lengths_Å": [2.361, 2.361, 2.362], "ωB97M-V_bond_orders": [0.74, 0.74, 0.74]}], "ωB97M-V_charges_e": {"Ge": 0.51, "Cl, on average": -0.5}, "ωB97M-V_levels_eV": {"highest filled": -8.588, "lowest empty": 0.951}, "ωB97M-V_dipole_D": 3.87, "ωB97M-V_SMD_solvation_energy_kJ_per_mol": -190.8, "CCSD_T1_diagnostic": 0.012, "B3LYP-D4_zero_point_energy_kJ_per_mol": 6.9, "symmetry_number": 3, "searched": {"relaxations by the learned potential": 176, "constitutions ranked by DFT": 3, "forms that DFT began to relax": 5}, "B3LYP-D4_harmonic_wavenumbers_cm⁻¹": "114 115 146 242 243 289", "B3LYP-D4_atoms_Å": "Ge 0.000 0.000 0.000; Cl -1.673 -0.748 1.490; Cl -0.062 -1.871 -1.439; Cl 1.843 -0.716 1.290", "its_clusters_with_outer_waters": [{"hydrogen_bonds_given_to_the_outer_waters": 0, "hydrogen_bonds_taken_from_them": 4, "ωB97M-V_charge_on_them_e": -0.17, "B3LYP-D4_bonds_to_the_centre_Å": {"Cl": [2.357, 2.36, 2.395]}, "ωB97M-V_chemical_potential_less_that_with_no_outer_waters_kJ_per_mol": 26.2}], "the_first_cluster's_B3LYP-D4_atoms_Å": "Ge 0.000 0.000 0.000; Cl -1.290 -0.224 2.005; Cl -0.888 -1.916 -1.054; Cl 1.938 -1.058 0.825; O -2.731 -9.167 2.891; H -2.049 -8.457 2.791; H -3.542 -8.780 2.532; O 1.358 -4.271 1.399; H 1.528 -3.374 1.058; H 1.426 -4.181 2.387; O -4.041 -1.025 -0.893; H -4.042 -0.113 -0.563; H -3.095 -1.265 -0.942; O 1.527 -4.059 4.098; H 0.917 -4.743 4.455; H 1.057 -3.213 4.291; O -0.773 -7.255 2.667; H -0.685 -6.801 3.538; H -1.033 -6.525 2.046; O -0.504 -5.774 4.990; H -1.189 -5.060 4.994; H -0.532 -6.178 5.870; O -0.054 -1.840 4.667; H -0.854 -2.402 4.791; H -0.246 -1.326 3.863; O -5.117 -2.770 0.945; H -4.802 -2.105 0.284; H -5.759 -2.295 1.495; O -2.731 -3.182 2.180; H -2.268 -2.340 2.010; H -3.633 -3.057 1.785; O -1.220 -5.178 0.971; H -0.309 -4.813 1.063; H -1.797 -4.490 1.374; O 1.831 -7.122 1.549; H 0.956 -7.266 1.973; H 1.829 -6.165 1.353; O -2.188 -3.633 4.788; H -2.510 -3.499 3.858; H -2.959 -3.501 5.361"}], "run_times": ["a search by a learned potential (OrbMol-v2, with a cheap continuum), with single points by B3LYP-D4 in C-PCM water in PySCF, 2 runs (3 to 8 atoms): 18 to 63 s each on 8 vCPUs (AMD EPYC).", "relaxation of the likeliest forms by B3LYP-D4 in C-PCM water, in PySCF, 2 runs (8 to 11 atoms): 129 to 204 s each on 8 vCPUs (AMD EPYC).", "a search by a learned potential (OrbMol-v2, with a cheap continuum), with single points and forces by B3LYP-D4 in C-PCM water in PySCF, 2 runs (7 to 11 atoms): 65 to 139 s each on 8 vCPUs (AMD EPYC).", "relaxation of the likeliest forms by B3LYP-D4 in C-PCM water, in PySCF, 2 runs (3 to 7 atoms): 17 to 111 s each on 4 vCPUs (AMD EPYC).", "vibrations by B3LYP-D4 in C-PCM water, in PySCF, 4 runs (2 to 8 atoms): 5 to 170 s each on 4 vCPUs (AMD EPYC).", "def2-TZVPD single points in PySCF, in four functionals in SMD water, and in ωB97M-V also in C-PCM and a vacuum, 8 runs (2 to 11 atoms): 5 to 246 s each on 4 vCPUs (AMD EPYC).", "vibrations by B3LYP-D4 in C-PCM water, in PySCF (11 atoms): 157 s on 16 vCPUs (AMD EPYC).", "a search for forms with more bound waters by a learned potential (OrbMol-v2, with a cheap continuum), with single points by B3LYP-D4 in C-PCM water in PySCF, 2 runs (7 to 11 atoms): 20 to 40 s each on 8 vCPUs (AMD EPYC, Intel Xeon).", "a search of outer waters by a learned potential (OrbMol-v2, with a cheap continuum), 2 runs (40 to 44 atoms): 518 to 728 s each on 32 vCPUs (AMD EPYC).", "relaxation with outer waters by B3LYP-D4 in C-PCM water, in PySCF, 2 runs (40 to 44 atoms): 694 to 779 s each on 16 vCPUs (AMD EPYC, Intel Xeon).", "vibrations with outer waters by B3LYP-D4 in C-PCM water, in PySCF, 3 runs (40 to 44 atoms): 1,213 to 1,438 s each on 32 vCPUs (AMD EPYC).", "def2-TZVPD single points in PySCF, in three functionals in SMD water, 2 runs (40 to 44 atoms): 535 to 781 s each on 16 vCPUs (AMD EPYC, Intel Xeon).", "relaxation by B3LYP-D4 in C-PCM water, in PySCF (2 atoms): 17 s on 4 vCPUs (AMD EPYC)."]}